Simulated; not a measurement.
{"formula": "NiV2O6", "space_group": "P-1", "property": "vacancy", "of": {"defect": "O vacancy", "site": ["O", "2i", 0.3442, 0.1662, 0.3913], "charge": 0}, "method": {"name": "r²SCAN+U (U = 2.4 eV on Ni and 1 eV on V) supercell, relaxed in a fixed cell", "program": "dft"}, "notes": ["It is in a ferromagnetic supercell of 108 atoms that repeats every 10.1 Å.", "With a U, the energy of elemental O has a shift that is fitted to measured formation enthalpies.", "In the compound the chemical potential of O is at most its element's, and wherever it is lower, the vacancy costs less by as much.", "Only the neutral defect was calculated, though in a crystal with a gap a charged one may cost less.", "An element's sites are numbered in the order in which the structure lists them.", "The remaining notes are on the crystal's structure and ground state.", "In our tests on oxides of divalent Mn or Ni, the gap in r²SCAN with a U was mostly too narrow, by up to 1.8 eV.", "r²SCAN+U can choose the wrong magnetic order, or give one to a crystal that really has none."], "caution": "The crystal's structure or ground state is in some doubt; see the notes after the results.", "structure": {"cell": {"a": 4.793, "b": 7.143, "c": 8.793, "alpha": 102.14, "beta": 90.19, "gamma": 94.39}, "sites": [["Ni", "1a", 0, 0, 0], ["Ni", "2i", 0.0081, 0.0132, 0.6671], ["V", "2i", 0.1176, 0.5829, 0.7632], ["V", "2i", 0.4529, 0.7152, 0.107], ["V", "2i", 0.4546, 0.7146, 0.4688], ["O", "2i", 0.111, 0.8236, 0.8013], ["O", "2i", 0.1701, 0.8476, 0.1402], ["O", "2i", 0.1692, 0.8458, 0.4807], ["O", "2i", 0.2077, 0.5251, 0.2541], ["O", "2i", 0.2949, 0.5238, 0.5852], ["O", "2i", 0.2948, 0.526, 0.9225], ["O", "2i", 0.3442, 0.1662, 0.3913], ["O", "2i", 0.3457, 0.1649, 0.9913], ["O", "2i", 0.3654, 0.2114, 0.7001]], "relaxed_in": "r²SCAN+U (U = 2.4 eV on Ni and 1 eV on V)", "starting_structure": "a measured one from the Crystallography Open Database"}, "values": {"formation_energy_with_its_atom_put_in_its_element_eV": 2.74, "element_as": "O₂'s fitted energy", "change_of_net_moment_muB": -2.0}, "ground_state": {"method": "r²SCAN+U", "program": "dft", "energy_above_hull_meV_per_atom": 0, "magnetic_order": "ferromagnetic", "kind_of_order_is_decided_in_this_method": false}, "notes_on_the_results": {"notes": ["Of the sites that DFT relaxed, the cheapest is O7.", "Relaxing moves the nearest atom, V, by 0.43 Å outwards.", "The crystal's gap in r²SCAN+U is 2.22 eV, and the vacancy leaves 1.0 electrons in it, about 1.2 eV above the valence band, and 1.0 electrons in it, about 1.7 eV above the valence band.", "Taken as a simple anion's, the vacancy frees two electrons. A U can hold them on single atoms, so relaxations were started with them on chosen atoms, and with none chosen. In the lowest, they go mainly to 1 V at 1.6 Å from the empty site. The moment within that atom's sphere is 1.3 μB, against 0.1 in the crystal. Of the three starts, one ended in that state. The start on 1 V at 1.6 Å ended with them on 1 V at 1.6 Å, 0.08 eV higher, and with a net moment of 26.0 μB in the cell against the lowest's 22.0. The start on 1 V at 1.6 Å and 1 V at 3.4 Å ended with them on 1 V at 1.6 Å, 0.08 eV higher, and with a net moment of 26.0 μB in the cell against the lowest's 22.0. Other placements may be lower.", "A learned potential (PET-OMat) gave DFT its first guesses. It also pushed the atoms around this vacancy to look for other minima, and the lowest that it reached in that way led DFT to a higher form. Also relaxed: O7 from a pushed guess, 0.08 eV higher (its largest move is V's 0.43 Å and its highest filled level lies about 1.8 eV above the valence band); O3 from a pushed guess, whose vacancy moves to a neighbouring O7 site, 0.10 eV higher; O8, 0.25 eV higher (its largest move is V's 0.43 Å and its highest filled level lies about 1.7 eV above the valence band); O3 from its first guess, 0.87 eV higher; O2, 0.95 eV higher. Further sites were relaxed only with that potential, which puts O4, O9, O1 and 2 more higher, though it can misrank them.", "The remaining notes are on the crystal's structure and ground state.", "The magnetic order is undecided, since the lowest states are too close to rank with confidence.", "The gap depends on the order: in r²SCAN+U and on the same k-points, another state, with opposed spins and no net moment, has a gap that is 0.09 eV wider."]}, "run_times": {"this_property": ["The learned potential PET-OMat, relaxations of a supercell with a vacancy (107 atoms, 9 defect positions): 7.6 min on 16 vCPUs (Intel Xeon).", "r²SCAN+U single point, 8 runs (spin-polarised): from 38 s (27 atoms, 32 k-points) to 12 min (107 atoms, 8 k-points) on 4 vCPUs, summing to 53 min.", "r²SCAN+U single point, 3 runs (107 atoms, 18 k-points, spin-polarised): 2.2 to 3.0 min each on 16 vCPUs (AMD EPYC), summing to 7.8 min.", "r²SCAN+U relaxation in a fixed cell, 18 runs (8 k-points, spin-polarised): from 2.4 min (108 atoms, 5 steps) to 18 min (107 atoms, 7 steps) on 16 vCPUs, summing to 1.9 h.", "r²SCAN+U relaxation in a fixed cell (107 atoms, 8 k-points, spin-polarised, 11 steps): 17 s on one H100 GPU.", "Together these used 39 vCPU-hours and 17 s of an H100.", "Its runs, timed or not, include those on the perfect crystal, but not any shared ones behind its element's energy."]}}